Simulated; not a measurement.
{"formula": "La2ScPd9", "space_group": "P4/mmm", "property": "electric field gradients and quadrupole couplings", "method": {"name": "r²SCAN", "program": "our DFT code", "known_error": "In our tests on 74 crystals, 83 quadrupole couplings of various elements lay typically 10% from the measured ones, and within 25% four times in five, though small ones can be far off."}, "notes": ["The gradients are for atoms at rest. Vzz is the tensor's principal value of largest size. A coupling is the size of eQVzz/h, for the isotope's tabulated quadrupole moment Q (Stone, IAEA, INDC(NDS)-0833, 2021). A site's number counts its element's sites in the structure's order."], "caution": "Some of these results are doubtful; see the notes after them.", "structure": {"cell": {"a": 4.143, "c": 12.293}, "sites": [["La", "2g", 0, 0, 0.3253], ["Sc", "1a", 0, 0, 0], ["Pd", "1c", 0.5, 0.5, 0], ["Pd", "2e", 0, 0.5, 0.5], ["Pd", "2h", 0.5, 0.5, 0.3276], ["Pd", "4i", 0, 0.5, 0.1524]], "relaxed_in": "r²SCAN", "starting_structure": "a calculated one from the Alexandria database"}, "values": {"sites": {"La": {"Vzz_1e21_V_per_m2": -1.1, "asymmetry": 0.0, "isotope": "139La", "quadrupole_coupling_size_MHz": 5.46, "highest_NQR_line_MHz": 1.17}, "Sc": {"Vzz_1e21_V_per_m2": -0.14, "asymmetry": 0.0, "Vzz_axis": "along c", "isotope": "45Sc", "quadrupole_coupling_size_MHz": 0.745, "highest_NQR_line_MHz": 0.16}, "Pd1": {"Vzz_1e21_V_per_m2": -6.65, "asymmetry": 0.0, "isotope": "105Pd", "quadrupole_coupling_size_MHz": 106, "highest_NQR_line_MHz": 31.9}, "Pd2": {"Vzz_1e21_V_per_m2": -12.6, "asymmetry": 0.16, "isotope": "105Pd", "quadrupole_coupling_size_MHz": 201, "highest_NQR_line_MHz": 60.0}, "Pd3": {"Vzz_1e21_V_per_m2": -14.0, "asymmetry": 0.0, "isotope": "105Pd", "quadrupole_coupling_size_MHz": 223, "highest_NQR_line_MHz": 66.9}, "Pd4": {"Vzz_1e21_V_per_m2": -11.6, "asymmetry": 0.14, "isotope": "105Pd", "quadrupole_coupling_size_MHz": 185, "highest_NQR_line_MHz": 55.4}}}, "ground_state": {"method": "r²SCAN", "program": "our DFT code", "energy_above_hull_meV_per_atom": 9, "magnetic_order": "none"}, "notes_on_the_results": {"notes": ["At Sc, a coarser mesh of k-points changes the gradient by 19%.", "The gradient at Pd1, Pd2, Pd3 and Pd4 is what is left of large parts that cancel. In our repeats of gradients over 0.3 × 10²¹ V/m² that passed our other checks, our DFT code's and VASP's sizes differed by over a quarter at 3 of 36 sites of Pd and 12 of 55 of Pt.", "At La, Pd1, Pd2, Pd3 and Pd4, a coarser mesh of k-points may change the gradient by up to a quarter, or by 0.04 × 10²¹ V/m² where it is small."]}, "run_times": {"this_property": ["Our DFT code, r²SCAN single point with electric field gradients (12 atoms, 968 k-points): 15 s on 16 vCPUs (AMD EPYC).", "Our DFT code, r²SCAN single point with electric field gradients (12 atoms, 432 k-points): 30 s on 4 vCPUs (AMD EPYC).", "Together these used 6.0 vCPU-minutes."]}}